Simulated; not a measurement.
{"formula": "SbSe2", "space_group": "C2/m", "property": "band gap under pressure", "method": {"name": "r²SCAN+rVV10, from cells of slightly less and more volume with the shape and atoms relaxed, at 0 K", "program": "dft", "known_error": "In our tests of r²SCAN on nine mostly stiff crystals without moments, the gap's dE/d ln V was on average 1.0 eV from the measured one and its dE/dP 7 meV per GPa, though a soft crystal's error per GPa can be many times that."}, "notes": ["Its molecules, chains or layers are only weakly bound to one another, so the modulus, and any slope per GPa, is rough.", "The slopes leave out spin–orbit coupling, which can change them.", "The remaining notes are on the crystal's structure and ground state.", "Without spin–orbit coupling, a narrow gap in r²SCAN+rVV10 of a compound of Sb, Te, Hg or Tl can be too wide as well as too narrow."], "caution": "The crystal's structure or ground state is in some doubt; see the notes after the results.", "values": {"gap_slope_with_pressure_meV_per_GPa": -93.8, "gap_slope_with_log_volume_eV": 2.24, "least_direct_gap_slope_with_log_volume_eV": 2.27, "hydrostatic_bulk_modulus_GPa": 23.9}, "structure": {"cell": {"a": 16.319, "b": 4.06, "c": 12.188, "beta": 125.35}, "sites": [["Sb", "4i", 0.1191, 0, 0.4163], ["Sb", "4i", 0.1879, 0, 0.076], ["Se", "4i", 0.1635, 0, 0.8455], ["Se", "4i", 0.2913, 0, 0.6509], ["Se", "4i", 0.4119, 0, 0.4441], ["Se", "4i", 0.4672, 0, 0.0652]], "relaxed_in": "r²SCAN+rVV10", "starting_structure": "a calculated one from the Alexandria database"}, "ground_state": {"method": "r²SCAN+rVV10", "program": "dft", "energy_above_hull_meV_per_atom": 0, "band_gap_eV": 0.89, "band_gap_with_spin_orbit_eV": 0.85, "magnetic_order": "none"}, "notes_on_the_results": {"notes": ["With 2% less and more volume (steps of 0.02 in ln V), and the shape and atoms relaxed, the pressure changes by +0.52 and −0.43 GPa, which is a bulk modulus of 23.9 GPa. Each 1% of volume changes a by 0.03%, b by 0.17% and c by 0.53%, and the angles too.", "The r²SCAN+rVV10 gap changes by −43 meV when squeezed and by +46 meV when stretched, so dE/d ln V is 2.24 eV and dE/dP is −93.8 meV per GPa.", "The least direct gap changes by −43 meV when squeezed and by +48 meV when stretched, so its dE/d ln V is 2.27 eV and its dE/dP is −95.3 meV per GPa.", "The remaining notes are on the crystal's structure and ground state.", "Learned potentials relaxed some other structures of this formula and put them higher, and DFT didn't calculate them, so one may still be lower."]}, "run_times": {"this_property": ["r²SCAN+rVV10 relaxation in a fixed cell, 9 runs (12 atoms, 120 k-points): from 14 s (3 steps) to 29 s (6 steps) on 16 vCPUs, summing to 2.8 min.", "r²SCAN+rVV10 single point with band energies, 3 runs (12 atoms, bands at 64 k-points): from 11 s (36 k-points) to 14 s (81 k-points) on 16 vCPUs (AMD EPYC), summing to 38 s.", "Together these used 55 vCPU-minutes."]}}